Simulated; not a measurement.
{"formula": "Cs3NiCl5", "space_group": "P-1", "property": "effective masses", "method": {"name": "r²SCAN+U+rVV10 without spin–orbit coupling or phonons, as the bare bands' conductivity masses, averaged over each edge's carriers at 300 K", "program": "The DFT code and BoltzTraP2 26.3.1"}, "notes": ["A carrier's mass is the harmonic mean over directions.", "The distance to the next band is the least at one k-point, among the states within 0.1 eV of the edge.", "The moments are held in their order, which a real crystal may have lost at 300 K. Another order, even of nearly the same energy, can halve or double a heavy mass.", "Values are capped at 50 mₑ. A heavier mass is only rough, and the interpolation's noise can make it far too light.", "These masses can depend strongly on the U, and with the same U two codes differed by a quarter in one of our tests. Real carriers in such a crystal may hop as small polarons, which are left out.", "Coordinates of k are in the reciprocal axes of the conventional cell.", "The remaining notes are on the crystal's structure and ground state.", "In our tests on five chlorides and bromides, the gap in r²SCAN with a U was up to 1.5 eV too narrow.", "r²SCAN+U+rVV10 can choose the wrong magnetic order, or give one to a crystal that really has none."], "caution": "Some of these results are doubtful; see the notes after them.", "structure": {"cell": {"a": 9.071, "b": 9.077, "c": 9.595, "alpha": 62.69, "beta": 61.83, "gamma": 89.97}, "sites": [["Cs", "2i", 0.1542, 0.6522, 0.017], ["Cs", "2i", 0.2446, 0.2502, 0.5], ["Cs", "2i", 0.3294, 0.1531, 0.0155], ["Ni", "2i", 0.276, 0.7513, 0.4997], ["Cl", "1a", 0, 0, 0], ["Cl", "1e", 0.5, 0.5, 0], ["Cl", "2i", 0.0347, 0.8028, 0.6763], ["Cl", "2i", 0.2106, 0.6974, 0.3246], ["Cl", "2i", 0.2982, 0.5039, 0.6948], ["Cl", "2i", 0.4943, 0.9977, 0.3042]], "relaxed_in": "r²SCAN+U+rVV10 (U = 2.4 eV on Ni)", "starting_structure": "a measured one from the Crystallography Open Database"}, "values": {"electron_mass_mₑ": "over 50", "electron_masses_by_direction_mₑ": {"at 26° from [10−1]": "over 50", "at 2° from a": "over 50", "normal to the ac plane": "over 50"}, "electron_density_of_states_mass_mₑ": 31, "effective_density_of_conduction_states_at_300_K_per_cm3": 4.4e+21, "conduction_bottom_at": "zone-boundary point k = (0, 0.5, 0)", "distance_to_the_next_conduction_band_of_its_spin_eV": 0.02, "hole_mass_mₑ": 4.9, "hole_masses_by_direction_mₑ": {"at 3° from b": 3.4, "along a": 3.5, "at 3° from the normal to the ab plane": 29}, "hole_density_of_states_mass_mₑ": 7.6, "effective_density_of_valence_states_at_300_K_per_cm3": 5.3e+20, "valence_top_at": "Γ", "distance_to_the_next_valence_band_of_its_spin_eV": 0.0}, "ground_state": {"method": "r²SCAN+U+rVV10", "program": "dft", "energy_above_hull_meV_per_atom": 49, "magnetic_order": "antiferromagnetic", "kind_of_order_is_decided_in_this_method": false}, "notes_on_the_results": {"notes": ["The conduction band comes within 0.02 eV of its bottom at Γ too.", "Electrons, whose edge lies at the zone-boundary point k = (0, 0.5, 0): 570 mₑ at 26° from [10−1], 1700 at 2° from a and 7200 normal to the ac plane, with a harmonic mean of 1200. Their band comes within 0.02 eV of that edge at Γ, where the gap counts as direct. Their density-of-states mass, with all bands and valleys, is 31.4 mₑ. At the edge's own wavevector, the next band of its spin lies 0.02 eV higher. Among the states within 0.1 eV of the edge, that vertical distance is no smaller.", "The remaining notes are on the crystal's structure and ground state.", "The crystal's structure is within 0.1 Å of space group C2/c.", "The crystal's relaxation began in space group I4/mcm with 18 atoms in the primitive cell, and didn't keep that symmetry.", "The magnetic order is undecided, since the lowest states are too close to rank with confidence.", "The gap depends on the order: in r²SCAN+U+rVV10 and on the same k-points, another state, with a net moment of 2.0 μB per formula unit, has a gap that is 0.07 eV narrower."], "on_the_method": {"known_error": "We have no test on magnets or on bands as narrow as its electrons' and holes', whose masses depend strongly on the functional and the U, and whose real carriers often hop as small polarons."}}, "run_times": {"this_property": ["r²SCAN+U+rVV10 single point with band energies, 6 runs (18 atoms, 4×4×4 k-mesh, spin-polarised): from 51 s (bands at 1 k-point) to 4.4 min (bands at 320 k-points) on 16 vCPUs (AMD EPYC), summing to 16 min.", "BoltzTraP2, band interpolation and Boltzmann transport (18 atoms, 18 bands, 594 irreducible k-points): 11 s on 4 vCPUs (AMD EPYC).", "Together these used 4.3 vCPU-hours."]}}